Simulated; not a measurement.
{"property": "hyperfine couplings of a paramagnetic defect, as ESR and ENDOR would see them", "host": "monoclinic ZrO₂", "formula": "ZrO2", "defect": "F on a site of O next to Ga on a site of Zr", "symbol": "F_O–Ga_Zr", "charge": 1, "spin_S": "1/2", "lies_on": "site 2 of O's 2 kinds (3 Zr at a mean 2.09 Å in the crystal)", "method": "Every coupling is calculated by DFT, and not measured, in the plane-wave PAW program VASP 6.6.1 (a patched build), with the tensors as in Szász, Hornos, Marsman and Gali (Phys. Rev. B 88, 075202). Each is under its method's name: the screened hybrid HSE06; DD-PBE0, an unscreened hybrid with a share of 1/ε∞ = 0.206 of exact exchange (with ε∞ from r²SCAN in our DFT code); the meta-GGA r²SCAN; or the GGA PBEsol. With less exact exchange a trapped carrier tends to spread further. The cell has 144 sites, on r²SCAN's lattice from our DFT code, with the Γ point alone, a cutoff of 405 eV and the PAW files F, Ga_d_GW, O and Zr_sv_GW. The starting structure and the spin came from an earlier search over sites, shapes and spins, in r²SCAN and HSE06 in our DFT code. HSE06 relaxed it at that spin, aiming at forces under 0.05 eV/Å. Each method was then made self-consistent at that one structure and spin, from HSE06's orbitals. The contact term includes VASP's perturbative term for the core's polarisation at F and O, which VASP finds with a GGA's potential in every method. It leaves out the frozen core's polarisation at Ga and Zr. The calculation is scalar-relativistic, with no spin–orbit coupling, and so has no g shift and no orbital term. It has no vibrations either. Nuclear spins, moments and abundances are from EasySpin's table, after Stone (IAEA INDC(NDS)-0658 and 0650).", "lab_check": "For nuclei other than transition-metal guests' own, the method passed its check against 73 measured couplings of 45 centres: HSE06's median error in a coupling's size was 7%, with 65 within 30%. DD-PBE0's was 7%, r²SCAN's 10% and PBEsol's 19%. HSE06's median error in 16 measured quadrupole couplings' sizes was 8%, and 58 of 71 centres had the point group of their source's model. Signs weren't checked, and many of the measured values were read from abstracts or from others' tables. Another 8 measured centres have no finished calculation.", "known_error": "In tests in HSE06 on a few centres, the largest coupling of the atom with the most spin changed by up to 7% in a cell twice as large (5 centres, in SiC, AlN, Si₃N₄ and HfO₂), by up to 3% with a higher cutoff and finer grids (9 centres), and by under 1% when relaxed further (10). In the first two of those tests, weaker couplings changed by up to 11% and 6%. All of those were at the Γ point. For five more centres in smaller cells of InGaZnO₄, In₂O₃ and ZnO, three of them at a mean-value point, the higher cutoff and finer grids changed none by over 4%. In narrower gaps the spin reaches further, and the errors are larger: for Se⁺ in Si, in PBEsol, 512 sites on a mesh changed the nearest Si's coupling by about 20%, and a weaker one by over a factor of two. Each PAW file was tested on a few small radicals or free ions, against all-electron X2C in PySCF in the same functional, with the coupling's operator by our own code. Each isotope below has VASP's error in a for the worst test with s-like spin, and for the worst with pure p or d spin, whose a comes from polarisation alone, where there was such a test. Those errors are percentages of the all-electron HSE06 value, and a positive one lies on the side away from zero. With p or d spin, much of r²SCAN's and PBEsol's difference from HSE06 in a is this error in the core's treatment, so b and the atoms' spins compare the functionals more fairly. The field gradients weren't tested in that way. Quadrupole couplings of B, Zn, Ga, Ge and In may be somewhat off. Searching 61 defects again, with three times the random moves, found a lower state at 7 of their 183 stable charges (4%).", "definitions": "Couplings are for H = S·A·I, with the state's whole spin S, and include the sign of the isotope's magnetic moment. The isotropic part a is the contact term. The axial part b is half of the dipolar principal value of largest size, so an axial tensor has a + 2b along its axis and a − b across it. At g = 2, 28.0 MHz splits a line by 1 mT. Vzz is the electric field gradient's principal value of largest size, and η is |Vxx − Vyy|/|Vzz|. In the methods other than HSE06, b and Vzz are from the principal values whose axes lie nearest to HSE06's. An atom's spin is the net spin, in electrons, of all the space that is nearer to it than to any other atom, so a vacancy's is shared among its neighbours. The parts by angular momentum are those within its PAW sphere, which misses much of a diffuse orbital and can take in some of a neighbour's. Places are in Å from the defect's middle. They and the axes are in the Cartesian frame of the primitive cell below. A small v is a vacancy.", "notes": ["The search met a lower state, at this charge or another, in which the host had rearranged further or another defect had formed. That state wasn't taken as a start.", "A small a of Zr is rough, and wasn't used in finding the point group. The couplings were calculated with VASP's fine grid doubled. "], "structure_in_HSE06": {"in_words": "One Ga lies 0.31 Å from a 7-fold site of Zr, with 5 O at 1.90 to 2.12 Å and 1 F at 2.40 Å. One F lies on a 3-fold site of O, with 2 Zr at 2.10 to 2.12 Å, 1 Ga at 2.40 Å and 3 O at 2.49 to 2.64 Å. Those two atoms are 2.40 Å apart.", "atoms_as_element_x_y_z_spin": ["Ga 0.47 0.51 0.98 -0.01", "F -0.47 -0.51 -0.98 0.00", "O -1.25 1.29 0.69 0.03", "O 1.12 1.60 2.42 0.00", "O 1.73 -0.81 0.15 0.01", "O 1.50 1.81 -0.18 0.00", "Zr -2.16 0.72 -1.16 0.00", "O -0.69 -1.11 1.72 0.90", "Zr 0.90 -2.02 -1.59 0.00", "O 0.10 -1.27 -3.45 0.00", "O 1.64 -0.98 2.89 0.01", "O -0.85 -3.06 -1.87 0.00", "O -2.75 -0.81 -2.54 0.00", "O -0.86 2.12 -1.89 0.00", "O -3.17 -0.90 0.09 0.00"]}, "spin_on_all_atoms_by_element": {"HSE06": {"F": 0.0, "Ga": -0.01, "O": 1.03, "Zr": -0.02}, "DD-PBE0": {"F": 0.0, "Ga": -0.01, "O": 1.03, "Zr": -0.03}, "r²SCAN": {"F": 0.0, "Ga": -0.01, "O": 1.04, "Zr": -0.03}, "PBEsol": {"F": 0.0, "Ga": -0.01, "O": 1.04, "Zr": -0.03}}, "isotopes": {"⁶⁹Ga": {"I": "3/2", "γ/2π_MHz/T": 10.248, "Q_barn": 0.171, "natural_abundance_percent": 60.108, "tests_on_radicals": {"with s-like spin": {"all_electron_a_in_HSE06_MHz": 1783, "VASP's_error_percent": {"HSE06": -1, "r²SCAN": -3, "PBEsol": 0}}, "with pure p spin": {"all_electron_a_in_HSE06_MHz": -310, "VASP's_error_percent": {"HSE06": 22, "r²SCAN": 31, "PBEsol": 5}}, "VASP's_error_in_b_in_HSE06_percent": -2}}, "¹⁹F": {"I": "1/2", "γ/2π_MHz/T": 40.078, "natural_abundance_percent": 100.0, "tests_on_radicals": {"with s-like spin": {"all_electron_a_in_HSE06_MHz": 999, "VASP's_error_percent": {"HSE06": -1, "r²SCAN": 7, "PBEsol": 0}}, "with pure p spin": {"all_electron_a_in_HSE06_MHz": 153, "VASP's_error_percent": {"HSE06": 32, "r²SCAN": 205, "PBEsol": 59}}, "VASP's_error_in_b_in_HSE06_percent": 1}}, "¹⁷O": {"I": "5/2", "γ/2π_MHz/T": -5.774, "Q_barn": -0.0256, "natural_abundance_percent": 0.038, "tests_on_radicals": {"with s-like spin": {"all_electron_a_in_HSE06_MHz": -275, "VASP's_error_percent": {"HSE06": 3, "r²SCAN": 15, "PBEsol": 6}}, "with pure p spin": {"all_electron_a_in_HSE06_MHz": -58.8, "VASP's_error_percent": {"HSE06": 5, "r²SCAN": 69, "PBEsol": 19}}, "VASP's_error_in_b_in_HSE06_percent": 2}}, "⁹¹Zr": {"I": "5/2", "γ/2π_MHz/T": -3.975, "Q_barn": -0.176, "natural_abundance_percent": 11.22, "tests_on_radicals": {"with pure d spin": {"all_electron_a_in_HSE06_MHz": 241, "VASP's_error_percent": {"HSE06": 16, "r²SCAN": 58}}, "with s-like spin": {"all_electron_a_in_HSE06_MHz": -255, "VASP's_error_percent": {"HSE06": -12, "r²SCAN": -9, "PBEsol": -10}}, "VASP's_error_in_b_in_HSE06_percent": 0}}}, "about_the_shells": "No symmetry was imposed on the runs. The approximate point group has those of the crystal's operations that keep the nearby atoms within 0.07 Å (0.2 Å in a flexible network, if its bonds match), and the main spins and their couplings within 15%, in HSE06 or on a mesh if one was run. Spins and tensors are averaged over it, since the supercell and its k-point often have less symmetry than the defect. Where they split like nuclei by more than that, the group found is too low. A shell is the nuclei of one element that lie about as far from the defect's middle and whose principal values match within about 5% of the largest, by symmetry or by chance. Its values are their mean, and its place, neighbours and axis are those of one of them. Only the defect's own atoms, those with the most spin and the most strongly coupled are given, and none that lies nearly as close to the defect's image in the next cell. The values are for one frozen structure, whose spin can be gathered on fewer atoms than ESR finds. A real centre that hops or tunnels between like distortions shows their average, and one on another of the host's sites may differ.", "approximate_point_group": "C1", "shells": [{"nucleus": "⁶⁹Ga", "count": 1, "role": "the defect's own", "place_Å": "0.47 0.51 0.98", "from_the_nearest_atom_with_the_most_spin_Å": 2.12, "neighbours": "5 O at 1.90 to 2.12 Å", "spin_on_each_atom": {"HSE06": -0.008, "DD-PBE0": -0.008, "r²SCAN": -0.009, "PBEsol": -0.007}, "spin_in_its_sphere_in_HSE06": {"s": -0.003, "p": -0.006, "d": -0.001}, "isotropic_a_MHz": {"HSE06": -52.6, "DD-PBE0": -53.1, "r²SCAN": -56.1, "PBEsol": -60.6}, "axial_b_MHz": {"HSE06": -0.82, "DD-PBE0": -0.79, "r²SCAN": -1.03, "PBEsol": -0.76}, "principal_values_in_HSE06_MHz": [-54.2, -52.3, -51.2], "axis_of_b_in_HSE06": "0.32 0.90 -0.31", "quadrupole_coupling_eQVzz/h_MHz": {"HSE06": 21.9, "DD-PBE0": 21.7, "r²SCAN": 20.8, "PBEsol": 19.9}, "η_in_HSE06": 0.96}, {"nucleus": "¹⁹F", "count": 1, "role": "the defect's own", "place_Å": "-0.47 -0.51 -0.98", "from_the_nearest_atom_with_the_most_spin_Å": 2.78, "neighbours": "2 Zr at 2.10 to 2.12 Å and 1 Ga at 2.40 Å", "spin_on_each_atom": {"HSE06": 0.0, "DD-PBE0": 0.0, "r²SCAN": 0.0, "PBEsol": 0.0}, "spin_in_its_sphere_in_HSE06": {"p": 0.001}, "isotropic_a_MHz": {"HSE06": -3.18, "DD-PBE0": -3.47, "r²SCAN": -5.52, "PBEsol": -5.93}, "core's_part_of_a_in_HSE06_MHz": -0.83, "axial_b_MHz": {"HSE06": 4.19, "DD-PBE0": 4.18, "r²SCAN": 3.81, "PBEsol": 3.98}, "principal_values_in_HSE06_MHz": [-7.65, -7.09, 5.2], "axis_of_b_in_HSE06": "-0.20 -0.41 0.89"}, {"nucleus": "¹⁷O", "count": 1, "role": "the one with the most spin in HSE06", "place_Å": "-0.69 -1.11 1.72", "neighbours": "1 Ga at 2.12 Å and 2 Zr at 2.30 to 2.33 Å", "spin_on_each_atom": {"HSE06": 0.898, "DD-PBE0": 0.877, "r²SCAN": 0.812, "PBEsol": 0.627}, "spin_in_its_sphere_in_HSE06": {"s": 0.013, "p": 0.707}, "isotropic_a_MHz": {"HSE06": -49.1, "DD-PBE0": -45.5, "r²SCAN": -96.8, "PBEsol": -23.8}, "core's_part_of_a_in_HSE06_MHz": 112, "axial_b_MHz": {"HSE06": -130, "DD-PBE0": -128, "r²SCAN": -119, "PBEsol": -90.1}, "principal_values_in_HSE06_MHz": [-310, 82.2, 79.9], "axis_of_b_in_HSE06": "-0.61 0.69 0.39", "quadrupole_coupling_eQVzz/h_MHz": {"HSE06": -14.6, "DD-PBE0": -14.2, "r²SCAN": -13.0, "PBEsol": -8.81}, "η_in_HSE06": 0.31}, {"nucleus": "¹⁷O", "count": 1, "place_Å": "-1.20 -0.46 4.40", "from_the_nearest_atom_with_the_most_spin_Å": 2.8, "neighbours": "3 Zr at 2.04 to 2.19 Å", "spin_on_each_atom": {"HSE06": 0.031, "DD-PBE0": 0.034, "r²SCAN": 0.043, "PBEsol": 0.059}, "spin_in_its_sphere_in_HSE06": {"s": 0.001, "p": 0.029}, "isotropic_a_MHz": {"HSE06": -6.54, "DD-PBE0": -6.28, "r²SCAN": -8.48, "PBEsol": -4.71}, "core's_part_of_a_in_HSE06_MHz": 4.66, "axial_b_MHz": {"HSE06": -5.68, "DD-PBE0": -6.18, "r²SCAN": -7.53, "PBEsol": -9.38}, "principal_values_in_HSE06_MHz": [-17.9, -1.01, -0.71], "axis_of_b_in_HSE06": "-0.22 -0.12 0.97", "quadrupole_coupling_eQVzz/h_MHz": {"HSE06": 1.02, "DD-PBE0": 0.99, "r²SCAN": 0.93, "PBEsol": 0.88}, "η_in_HSE06": 0.94}, {"nucleus": "¹⁷O", "count": 1, "place_Å": "-1.25 1.29 0.69", "from_the_nearest_atom_with_the_most_spin_Å": 2.67, "neighbours": "1 Ga at 1.90 Å and 2 Zr at 2.10 to 2.15 Å", "spin_on_each_atom": {"HSE06": 0.03, "DD-PBE0": 0.036, "r²SCAN": 0.055, "PBEsol": 0.087}, "spin_in_its_sphere_in_HSE06": {"s": 0.001, "p": 0.027}, "isotropic_a_MHz": {"HSE06": -5.08, "DD-PBE0": -5.2, "r²SCAN": -8.82, "PBEsol": -5.54}, "core's_part_of_a_in_HSE06_MHz": 4.52, "axial_b_MHz": {"HSE06": -5.82, "DD-PBE0": -6.75, "r²SCAN": -9.58, "PBEsol": -13.8}, "principal_values_in_HSE06_MHz": [-16.7, 0.91, 0.58], "axis_of_b_in_HSE06": "0.05 0.80 -0.60", "quadrupole_coupling_eQVzz/h_MHz": {"HSE06": -3.38, "DD-PBE0": -3.32, "r²SCAN": -2.98, "PBEsol": -2.65}, "η_in_HSE06": 0.32}, {"nucleus": "¹⁷O", "count": 1, "place_Å": "-1.25 -3.79 0.73", "from_the_nearest_atom_with_the_most_spin_Å": 2.91, "neighbours": "3 Zr at 2.03 to 2.18 Å", "spin_on_each_atom": {"HSE06": 0.025, "DD-PBE0": 0.027, "r²SCAN": 0.035, "PBEsol": 0.046}, "spin_in_its_sphere_in_HSE06": {"s": 0.001, "p": 0.023}, "isotropic_a_MHz": {"HSE06": -4.35, "DD-PBE0": -4.17, "r²SCAN": -6.08, "PBEsol": -2.92}, "core's_part_of_a_in_HSE06_MHz": 3.68, "axial_b_MHz": {"HSE06": -4.52, "DD-PBE0": -4.93, "r²SCAN": -6.02, "PBEsol": -7.21}, "principal_values_in_HSE06_MHz": [-13.4, 0.31, 0.03], "axis_of_b_in_HSE06": "0.43 0.90 0.02", "quadrupole_coupling_eQVzz/h_MHz": {"HSE06": -0.99, "DD-PBE0": -1.0, "r²SCAN": -1.09, "PBEsol": -1.07}, "η_in_HSE06": 0.57}, {"nucleus": "⁹¹Zr", "count": 1, "place_Å": "-2.56 -2.42 1.48", "from_the_nearest_atom_with_the_most_spin_Å": 2.3, "neighbours": "7 O at 2.03 to 2.30 Å", "spin_on_each_atom": {"HSE06": -0.01, "DD-PBE0": -0.01, "r²SCAN": -0.012, "PBEsol": -0.01}, "spin_in_its_sphere_in_HSE06": {"s": -0.002, "p": -0.001, "d": -0.007}, "isotropic_a_MHz": {"HSE06": 8.36, "DD-PBE0": 7.58, "r²SCAN": 7.56, "PBEsol": 5.58}, "axial_b_MHz": {"HSE06": 0.52, "DD-PBE0": 0.48, "r²SCAN": 0.49, "PBEsol": 0.32}, "principal_values_in_HSE06_MHz": [9.4, 8.15, 7.52], "axis_of_b_in_HSE06": "0.82 0.47 -0.32", "quadrupole_coupling_eQVzz/h_MHz": {"HSE06": -30.1, "DD-PBE0": -29.6, "r²SCAN": -27.6, "PBEsol": -23.5}, "η_in_HSE06": 0.75}, {"nucleus": "⁹¹Zr", "count": 1, "place_Å": "0.05 -1.96 3.77", "from_the_nearest_atom_with_the_most_spin_Å": 2.33, "neighbours": "7 O at 2.04 to 2.33 Å", "spin_on_each_atom": {"HSE06": -0.01, "DD-PBE0": -0.011, "r²SCAN": -0.012, "PBEsol": -0.011}, "spin_in_its_sphere_in_HSE06": {"s": -0.002, "p": -0.001, "d": -0.007}, "isotropic_a_MHz": {"HSE06": 7.3, "DD-PBE0": 6.55, "r²SCAN": 6.84, "PBEsol": 6.93}, "axial_b_MHz": {"HSE06": 0.39, "DD-PBE0": 0.34, "r²SCAN": 0.32, "PBEsol": 0.18}, "principal_values_in_HSE06_MHz": [8.07, 7.14, 6.7], "axis_of_b_in_HSE06": "-0.32 0.71 -0.62", "quadrupole_coupling_eQVzz/h_MHz": {"HSE06": -38.2, "DD-PBE0": -37.8, "r²SCAN": -36.3, "PBEsol": -33.9}, "η_in_HSE06": 0.37}], "agreement_between_methods": {"about": "Each is against HSE06. The overlap is 1 − Σ|s − s′|/Σ(|s| + |s′|) over all atoms, and is 1 where their spins are the same. The counts and the mean are over the shells above that have a principal value of 5 MHz or more in HSE06, and the mean is of the changes' sizes, in the principal value whose axis lies nearest to that of HSE06's largest. DD-PBE0 has nearly HSE06's share of exact exchange in this host, so their agreement is little test.", "DD-PBE0": {"overlap_of_the_atoms'_spins": 0.98, "shells_with_the_same_sign_of_a": "8 of 8", "same_strongest_shell": true, "mean_change_in_the_largest_principal_value_percent": 6}, "r²SCAN": {"overlap_of_the_atoms'_spins": 0.91, "shells_with_the_same_sign_of_a": "8 of 8", "same_strongest_shell": true, "mean_change_in_the_largest_principal_value_percent": 24}, "PBEsol": {"overlap_of_the_atoms'_spins": 0.74, "shells_with_the_same_sign_of_a": "8 of 8", "same_strongest_shell": true, "mean_change_in_the_largest_principal_value_percent": 36}}, "host_crystal": {"space_group": "P2_1/c", "primitive_cell_Å": ["5.1534 0.0000 -0.0098", "0.0000 5.2249 0.0000", "-0.8617 0.0000 5.2606"], "supercell_matrix": [[-1, -2, -1], [1, -2, 1], [-2, 1, 1]], "nearest_image_Å": 12.5}, "run_times": ["a rough start in PBEsol or PBEsol+U, an HSE06 relaxation, and the couplings in HSE06 and then in the three other methods, in VASP (144 atoms): 8,266 s on 16 vCPUs (AMD EPYC)."]}